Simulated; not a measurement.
{"formula": "ScNi4Al8", "space_group": "I4/mmm", "property": "electric field gradients and quadrupole couplings", "method": {"name": "r²SCAN", "program": "our DFT code", "known_error": "In our tests on 74 crystals, 83 quadrupole couplings of various elements lay typically 10% from the measured ones, and within 25% four times in five, though small ones can be far off."}, "notes": ["The gradients are for atoms at rest. Vzz is the tensor's principal value of largest size. A coupling is the size of eQVzz/h, for the isotope's tabulated quadrupole moment Q (Stone, IAEA, INDC(NDS)-0833, 2021). A site's number counts its element's sites in the structure's order.", "The gradient at Ni is less sure than the known error says. In our repeats of gradients over 0.3 × 10²¹ V/m² that passed our other checks, our DFT code's and VASP's sizes differed by over a quarter at 17 of 48 sites of Ni and 12 of 44 of Ir, against 4% of all others."], "caution": "Some of these results are doubtful; see the notes after them.", "structure": {"cell": {"a": 8.448, "c": 5.016}, "sites": [["Sc", "2a", 0, 0, 0], ["Ni", "8f", 0.25, 0.25, 0.25], ["Al", "8i", 0.3405, 0, 0], ["Al", "8j", 0.2797, 0.5, 0]], "relaxed_in": "r²SCAN", "starting_structure": "a calculated one from the Alexandria database"}, "values": {"sites": {"Sc": {"Vzz_1e21_V_per_m2": 0.46, "asymmetry": 0.0, "isotope": "45Sc", "quadrupole_coupling_size_MHz": 2.42, "highest_NQR_line_MHz": 0.519}, "Ni": {"Vzz_1e21_V_per_m2": -3.34, "asymmetry": 0.25, "isotope": "61Ni", "quadrupole_coupling_size_MHz": 13.1, "highest_NQR_line_MHz": 6.61}, "Al1": {"Vzz_1e21_V_per_m2": 1.79, "asymmetry": 0.31, "Vzz_axis": "along c", "isotope": "27Al", "quadrupole_coupling_size_MHz": 6.35, "highest_NQR_line_MHz": 1.87}, "Al2": {"Vzz_1e21_V_per_m2": 2.29, "asymmetry": 0.78, "Vzz_axis": "at right angles to c", "isotope": "27Al", "quadrupole_coupling_size_MHz": 8.1, "highest_NQR_line_MHz": 2.22}}}, "ground_state": {"method": "r²SCAN", "program": "our DFT code", "energy_above_hull_meV_per_atom": 8, "magnetic_order": "none"}, "notes_on_the_results": {"notes": ["By Löwdin's projections, Al1's p orbital along the axis of Vzz holds 0.69 electrons, and the two across it 0.83 each on average; Al2's p orbital along the axis of Vzz holds 0.71 electrons, and the two across it 0.87 each on average. These counts move charge from anions to cations, so they compare only between sites with like neighbours, and to about 0.03 electron. In our tests an imbalance of under 0.2 electron followed the gradient poorly.", "At Sc and Ni, a coarser mesh of k-points may change the gradient by up to a quarter, or by 0.04 × 10²¹ V/m² where it is small."]}, "run_times": {"this_property": ["Our DFT code, r²SCAN single point with electric field gradients (13 atoms, 1,215 k-points): 9 s on 16 vCPUs (AMD EPYC).", "Our DFT code, r²SCAN single point with electric field gradients (13 atoms, 500 k-points): 17 s on 4 vCPUs (AMD EPYC).", "Our DFT code, r²SCAN single point (13 atoms, 500 k-points): 25 s on 4 vCPUs (AMD EPYC).", "Together these used 5.2 vCPU-minutes."]}}